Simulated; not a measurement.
{"formula": "Au10Al2Bi", "space_group": "Fmmm", "property": "relaxed structure and formation energy", "method": {"name": "r²SCAN", "program": "dft", "known_error": "On alloys and other crystals with few anions or none in our tests, it missed measured formation enthalpies by 0.05 eV per atom and volumes by 1.5% on average. Its competing phases and elements may have used any of our builds. Put on one zero, their energies agreed within 0.13 meV per atom in nine of ten, but about one magnetic run in fifty ended in another state."}, "notes": ["A learned potential took the relaxation's first steps, and DFT finished it. No distortion of lower symmetry was looked for, except any that an order of spins or orbitals brings, so the crystal may be unstable against one.", "The values with spin–orbit coupling rest on a further run, with no atom moved. All the others leave it out.", "The hull is built from a list of measured and predicted phases of these elements, in the same method. Most of those were relaxed by a learned potential and then loosely by DFT, which in a few left the potential's cell as it was.", "In our tests the cohesive energies of 22 transition metals missed by 0.4 eV per atom on average, and a compound carries its elements' errors in proportion.", "Without spin–orbit coupling, which lowers free atoms of Tl, Pb, Bi and Po, the cohesive energy is too high.", "The states at the Fermi level are averaged over about 0.1 eV.", "A label such as Au1 counts that element's sites, in the structure's order.", "The formation energy is relative to fcc Au, fcc Al and rhombohedral Bi.", "Our list of phases has no other structure of this formula, so none was compared."], "values": {"formation_energy_eV_per_atom": -0.1, "energy_above_hull_meV_per_atom": 65, "cohesive_energy_eV_per_atom": 3.46, "band_gap_eV": 0.0, "states_at_fermi_level_per_eV_per_atom": 0.3, "unenhanced_sommerfeld_coefficient_mJ_per_K2_per_mol_of_atoms": 0.71, "density_g_per_cm3": 15.0, "volume_Å3_per_atom": 19.01, "magnetic_order": "none", "formation_energy_with_spin_orbit_eV_per_atom": -0.096, "band_gap_with_spin_orbit_eV": 0.0, "states_at_fermi_level_with_spin_orbit_per_eV_per_atom": 0.35, "dimensions_of_bonding": 3, "is_polar": false, "nearest_neighbours_Å": {"Au–Al": 2.63, "Au–Au": 2.82, "Au–Bi": 2.98}, "neighbours": {"Au1": "10 Au (2 at 2.82, 4 at 2.85 and 4 at 2.98 Å) and 2 Bi at 3.38 Å", "Au2": "2 Al at 2.63 Å, 7 Au at 2.85 to 2.95 Å and 2 Bi at 3.69 Å", "Au3": "2 Al at 2.64 Å, 6 Au at 2.86 to 2.98 Å and 1 Bi at 2.98 Å", "Al": "8 Au (4 at 2.63 and 4 at 2.64 Å) and 2 Al at 2.82 Å", "Bi": "16 Au (4 at 2.98, 4 at 3.38 and 8 at 3.69 Å)"}, "shortest_distances_of_other_pairs_Å": {"Al–Bi": 3.84}, "lowest_mixture_of_other_formulas": [{"formula": "Au4Al", "space_group": "P2_13", "share_of_atoms": 0.769, "formation_energy_eV_per_atom": -0.212, "structure_is_from": "the Materials Project"}, {"formula": "AuBi", "space_group": "P6_3/mmc", "share_of_atoms": 0.154, "formation_energy_eV_per_atom": -0.012, "structure_is_from": "Alexandria"}, {"formula": "Au", "share_of_atoms": 0.077}], "energy_above_that_mixture_meV_per_atom": 65}, "structure": {"cell": {"a": 5.65, "b": 12.265, "c": 14.268}, "sites": [["Au", "8e", 0.25, 0.25, 0], ["Au", "16m", 0, 0.1184, 0.368], ["Au", "16m", 0, 0.1515, 0.163], ["Al", "8d", 0.25, 0, 0.25], ["Bi", "4a", 0, 0, 0]], "relaxed_in": "r²SCAN", "before_relaxation": {"source": "a calculated one from the Alexandria database", "space_group": "Fmmm", "cell": {"a": 5.687, "b": 12.462, "c": 14.239}, "sites": [["Au", "8e", 0.25, 0.25, 0], ["Au", "16m", 0, 0.1157, 0.3714], ["Au", "16m", 0, 0.1538, 0.1657], ["Al", "8d", 0.25, 0, 0.25], ["Bi", "4a", 0, 0, 0]]}}, "notes_on_the_results": {"notes": ["No lower state came from starting with parallel spins."]}, "run_times": {"relaxation_and_ground_state": ["The learned potential PET-MAD, first guess at the structure, which DFT may not use (13 atoms): 17 s on 4 vCPUs (AMD EPYC).", "r²SCAN single point, 2 runs (13 atoms): 14 s (160 k-points, light settings) and 19 s (45 k-points, spin-polarised) on 4 vCPUs (Intel Xeon).", "r²SCAN single point, 3 runs (13 atoms): from 11 s to 15 s (both of those: 160 k-points, spin-polarised, light settings) on 16 vCPUs (Intel Xeon), summing to 39 s.", "r²SCAN relaxation, 2 runs (13 atoms): 13 s (160 k-points, 8 steps) and 49 s (384 k-points, 6 steps) on 16 vCPUs.", "r²SCAN single point with band energies (13 atoms, 240 k-points, bands at 160 k-points): 22 s on 16 vCPUs (Intel Xeon).", "r²SCAN single point with density of states (13 atoms, 81 k-points, 648-point k-mesh for the density of states): 15 s on 16 vCPUs (Intel Xeon).", "r²SCAN+SOC single point with density of states (13 atoms, 81 k-points, 648-point k-mesh for the density of states): 62 s on 16 vCPUs (Intel Xeon).", "Together these used 57 vCPU-minutes."]}}